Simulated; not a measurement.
{"material": "amorphous Nd₀.₉La₀.₁O₁.₅ on 4H-SiC", "family": "amorphous insulators on GaN and silicon carbide", "design": {"channel": "4H-SiC", "host": "Nd", "guest": "La", "share": 0.1, "nitrogen": 0}, "what": "one periodic stack of partly crystallised Nd₀.₉La₀.₁O₁.₅ and 4H-SiC(0001), with two interfaces", "formula": "La3Nd31C120H24O63Si120", "method": "Quenched from the melt with the learned potential PET-MAD, and partly relaxed in r²SCAN (our DFT code) with the channel's inner planes held. The barriers use this stack's line-up, HSE06 edges for the channel, and dielectric-dependent PBE0 edges for the vibrating glass. The channel is two mirrored halves, whose backs are capped with hydrogen and face each other across a gap.", "check_against_measurements": {"summary": "Barriers for holes were compared with 18 photoemission values from three groups, mostly of simple oxides on GaN. A change of insulator within one group's values was 0.63 eV off, against 1.03 eV for predicting no change, but among the metal oxides alone it was hardly better than predicting no change. Barriers for electrons failed the same check (1.6 eV off, no better than no change), and oxynitrides, the interface's own dipole and the other properties are unchecked.", "properties": {"barrier for holes": {"bar": "missed, with an error in a change of 0.63 eV, where 0.5 was allowed and predicting no change gives 1.03", "least_change_taken_as_resolved": "0.65 eV"}}, "failed": {"barrier for electrons": "an error in a change of 1.63 eV, against a bar of 0.50 and 1.60 for predicting no change"}}, "known_limit": "Against 12 measured cases on GaN and SiC, ten of this method's conduction edges were within about 0.8 eV, as often high as low. MgO's was about 3 eV too low, and that of an oxide of Al and Ti 1.5 eV too high. So a change in the barrier for electrons between insulators was no better than predicting none. Where our DFT code holds a lanthanide's 4f shell in the core, it uses pslibrary's PAW files with an added f projector. That projector was set by agreement with VASP, so a repeat in VASP isn't wholly independent.", "caveats": ["The learned potential treated Nd as La. DFT has Nd with its 4f shell in the core, so the edges leave out any 4f levels.", "By our own rule, a cell is partly crystallised if its cations' strongest Bragg peak is over half a perfect crystal's. Glassy ones have 0.15 to 0.4 of it, and some lie between.", "The hybrid's gaps of these glasses can miss those of real films by about 2 eV either way. Silica's is 9.9 eV against a measured 8.9 (Afanas'ev and Stesmans, 2000), and MgO's barriers on GaN are 2.3 eV for holes and 0.1 for electrons, against a measured 1.2 and 2.8 (Supardan and colleagues, 2019)."], "caution": "Some of these results are doubtful; see the notes after them.", "quench_ps": 13.8, "partly_crystallised": true, "strongest_bragg_peak_of_the_cations": 0.603, "barriers_ev": {"electrons": -0.349, "holes": 2.155}, "r2scan_gap_at_one_k_point_ev": 0.974, "largest_force_left_ev_angstrom": 0.414, "structure_from_learned_potential": {"lattice_angstrom": [[9.228, 5.328, 0.0], [-9.228, 5.328, 0.0], [0.0, 0.0, 46.275]], "sites_fractional": [["Si", 0.9981, 0.4985, 0.5934], ["Si", 0.1695, 0.8332, 0.5941], ["Si", 0.9976, 0.9934, 0.5928], ["Si", 0.1703, 0.3426, 0.5918], ["Si", 0.3378, 0.6703, 0.5919], ["Si", 0.3333, 0.17, 0.5939], ["Si", 0.5, 0.505, 0.5925], ["Si", 0.6687, 0.8338, 0.5872], ["Si", 0.506, 0.0022, 0.592], ["Si", 0.6677, 0.3344, 0.5927], ["Si", 0.8324, 0.6641, 0.5923], ["Si", 0.838, 0.167, 0.5936], ["C", 0.1676, 0.6665, 0.5795], ["C", 0.3358, 0.0023, 0.5798], ["C", 0.1648, 0.1675, 0.5799], ["C", 0.3362, 0.5045, 0.5776], ["C", 0.5018, 0.8352, 0.5772], ["C", 0.5, 0.3357, 0.5794], ["C", 0.6682, 0.6664, 0.5776], ["C", 0.8363, 0.0013, 0.5782], ["C", 0.6714, 0.1688, 0.5789], ["C", 0.8336, 0.4995, 0.5784], ["C", 0.0018, 0.8309, 0.579], ["C", 0.0002, 0.3342, 0.5786], ["Si", 0.1664, 0.6665, 0.5384], ["Si", 0.3335, 0.0005, 0.5386], ["Si", 0.1663, 0.1667, 0.5386], ["Si", 0.3336, 0.5006, 0.5375], ["Si", 0.5001, 0.8335, 0.537], ["Si", 0.4997, 0.3335, 0.5384], ["Si", 0.6668, 0.6663, 0.5372], ["Si", 0.8341, 0.0006, 0.5375], ["Si", 0.6678, 0.1675, 0.5382], ["Si", 0.8335, 0.4998, 0.538], ["Si", 0.0007, 0.8328, 0.5382], ["Si", 0.9996, 0.3335, 0.5381], ["C", 0.1667, 0.5, 0.5243], ["C", 0.3333, 0.8333, 0.5243], ["C", 0.1667, 1.0, 0.5243], ["C", 0.3333, 0.3333, 0.5243], ["C", 0.5, 0.6667, 0.5243], ["C", 0.5, 0.1667, 0.5243], ["C", 0.6667, 0.5, 0.5243], ["C", 0.8333, 0.8333, 0.5243], ["C", 0.6667, 1.0, 0.5243], ["C", 0.8333, 0.3333, 0.5243], ["C", 0.0, 0.6667, 0.5243], ["C", 0.0, 0.1667, 0.5243], ["Si", 0.1667, 0.5, 0.4834], ["Si", 0.3333, 0.8333, 0.4834], ["Si", 0.1667, 1.0, 0.4834], ["Si", 0.3333, 0.3333, 0.4834], ["Si", 0.5, 0.6667, 0.4834], ["Si", 0.5, 0.1667, 0.4834], ["Si", 0.6667, 0.5, 0.4834], ["Si", 0.8333, 0.8333, 0.4834], ["Si", 0.6667, 1.0, 0.4834], ["Si", 0.8333, 0.3333, 0.4834], ["Si", 0.0, 0.6667, 0.4834], ["Si", 0.0, 0.1667, 0.4834], ["C", 0.1667, 0.6667, 0.4698], ["C", 0.3333, 0.0, 0.4698], ["C", 0.1667, 0.1667, 0.4698], ["C", 0.3333, 0.5, 0.4698], ["C", 0.5, 0.8333, 0.4698], ["C", 0.5, 0.3333, 0.4698], ["C", 0.6667, 0.6667, 0.4698], ["C", 0.8333, 0.0, 0.4698], ["C", 0.6667, 0.1667, 0.4698], ["C", 0.8333, 0.5, 0.4698], ["C", 0.0, 0.8333, 0.4698], ["C", 0.0, 0.3333, 0.4698], ["Si", 0.1667, 0.6667, 0.429], ["Si", 0.3333, 0.0, 0.429], ["Si", 0.1667, 0.1667, 0.429], ["Si", 0.3333, 0.5, 0.429], ["Si", 0.5, 0.8333, 0.429], ["Si", 0.5, 0.3333, 0.429], ["Si", 0.6667, 0.6667, 0.429], ["Si", 0.8333, 0.0, 0.429], ["Si", 0.6667, 0.1667, 0.429], ["Si", 0.8333, 0.5, 0.429], ["Si", 0.0, 0.8333, 0.429], ["Si", 0.0, 0.3333, 0.429], ["C", 1.0, 0.5, 0.4155], ["C", 0.1667, 0.8333, 0.4155], ["C", 0.0, 0.0, 0.4155], ["C", 0.1667, 0.3333, 0.4155], ["C", 0.3333, 0.6667, 0.4155], ["C", 0.3333, 0.1667, 0.4155], ["C", 0.5, 0.5, 0.4155], ["C", 0.6667, 0.8333, 0.4155], ["C", 0.5, 1.0, 0.4155], ["C", 0.6667, 0.3333, 0.4155], ["C", 0.8333, 0.6667, 0.4155], ["C", 0.8333, 0.1667, 0.4155], ["Si", 1.0, 0.5, 0.3746], ["Si", 0.1667, 0.8333, 0.3746], ["Si", 0.0, 0.0, 0.3746], ["Si", 0.1667, 0.3333, 0.3746], ["Si", 0.3333, 0.6667, 0.3746], ["Si", 0.3333, 0.1667, 0.3746], ["Si", 0.5, 0.5, 0.3746], ["Si", 0.6667, 0.8333, 0.3746], ["Si", 0.5, 1.0, 0.3746], ["Si", 0.6667, 0.3333, 0.3746], ["Si", 0.8333, 0.6667, 0.3746], ["Si", 0.8333, 0.1667, 0.3746], ["C", 0.1667, 0.6667, 0.3609], ["C", 0.3333, 0.0, 0.3609], ["C", 0.1667, 0.1667, 0.3609], ["C", 0.3333, 0.5, 0.3609], ["C", 0.5, 0.8333, 0.3609], ["C", 0.5, 0.3333, 0.3609], ["C", 0.6667, 0.6667, 0.3609], ["C", 0.8333, 0.0, 0.3609], ["C", 0.6667, 0.1667, 0.3609], ["C", 0.8333, 0.5, 0.3609], ["C", 0.0, 0.8333, 0.3609], ["C", 0.0, 0.3333, 0.3609], ["H", 0.1667, 0.6667, 0.3378], ["H", 0.3333, 0.0, 0.3378], ["H", 0.1667, 0.1667, 0.3378], ["H", 0.3333, 0.5, 0.3378], ["H", 0.5, 0.8333, 0.3378], ["H", 0.5, 0.3333, 0.3378], ["H", 0.6667, 0.6667, 0.3378], ["H", 0.8333, 0.0, 0.3378], ["H", 0.6667, 0.1667, 0.3378], ["H", 0.8333, 0.5, 0.3378], ["H", 0.0, 0.8333, 0.3378], ["H", 0.0, 0.3333, 0.3378], ["Si", 0.0052, 0.5017, 0.0002], ["Si", 0.1696, 0.8329, 0.9977], ["Si", 0.0004, 0.0044, 0.9983], ["Si", 0.1646, 0.3359, 0.0015], ["Si", 0.3409, 0.6658, 0.001], ["Si", 0.3308, 0.1644, 0.0005], ["Si", 0.4935, 0.4903, 0.0008], ["Si", 0.6682, 0.833, 0.0003], ["Si", 0.5038, 0.9983, 0.9996], ["Si", 0.6565, 0.3245, 0.0004], ["Si", 0.8276, 0.658, 0.9982], ["Si", 0.8337, 0.1722, 0.9989], ["C", 0.1713, 0.6687, 0.0129], ["C", 0.3342, 0.998, 0.0126], ["C", 0.1652, 0.1665, 0.0136], ["C", 0.3332, 0.4982, 0.0149], ["C", 0.5033, 0.8337, 0.0141], ["C", 0.496, 0.3285, 0.0148], ["C", 0.6641, 0.6624, 0.0126], ["C", 0.8342, 0.0028, 0.0125], ["C", 0.6661, 0.1647, 0.0139], ["C", 0.8313, 0.4949, 0.0123], ["C", 0.9983, 0.8314, 0.0107], ["C", 0.9982, 0.334, 0.0142], ["Si", 0.1676, 0.6674, 0.0541], ["Si", 0.3334, 0.9993, 0.0539], ["Si", 0.1662, 0.1663, 0.0544], ["Si", 0.3334, 0.4997, 0.055], ["Si", 0.5007, 0.8337, 0.0547], ["Si", 0.4992, 0.3324, 0.055], ["Si", 0.6664, 0.6659, 0.054], ["Si", 0.8337, 0.0009, 0.0539], ["Si", 0.6667, 0.1663, 0.0544], ["Si", 0.8329, 0.4991, 0.0539], ["Si", 0.9997, 0.833, 0.0532], ["Si", 0.9992, 0.3333, 0.0547], ["C", 0.1667, 0.5, 0.0679], ["C", 0.3333, 0.8333, 0.0679], ["C", 0.1667, 1.0, 0.0679], ["C", 0.3333, 0.3333, 0.0679], ["C", 0.5, 0.6667, 0.0679], ["C", 0.5, 0.1667, 0.0679], ["C", 0.6667, 0.5, 0.0679], ["C", 0.8333, 0.8333, 0.0679], ["C", 0.6667, 1.0, 0.0679], ["C", 0.8333, 0.3333, 0.0679], ["C", 0.0, 0.6667, 0.0679], ["C", 0.0, 0.1667, 0.0679], ["Si", 0.1667, 0.5, 0.1088], ["Si", 0.3333, 0.8333, 0.1088], ["Si", 0.1667, 1.0, 0.1088], ["Si", 0.3333, 0.3333, 0.1088], ["Si", 0.5, 0.6667, 0.1088], ["Si", 0.5, 0.1667, 0.1088], ["Si", 0.6667, 0.5, 0.1088], ["Si", 0.8333, 0.8333, 0.1088], ["Si", 0.6667, 1.0, 0.1088], ["Si", 0.8333, 0.3333, 0.1088], ["Si", 0.0, 0.6667, 0.1088], ["Si", 0.0, 0.1667, 0.1088], ["C", 0.1667, 0.6667, 0.1225], ["C", 0.3333, 0.0, 0.1225], ["C", 0.1667, 0.1667, 0.1225], ["C", 0.3333, 0.5, 0.1225], ["C", 0.5, 0.8333, 0.1225], ["C", 0.5, 0.3333, 0.1225], ["C", 0.6667, 0.6667, 0.1225], ["C", 0.8333, 0.0, 0.1225], ["C", 0.6667, 0.1667, 0.1225], ["C", 0.8333, 0.5, 0.1225], ["C", 0.0, 0.8333, 0.1225], ["C", 0.0, 0.3333, 0.1225], ["Si", 0.1667, 0.6667, 0.1632], ["Si", 0.3333, 0.0, 0.1632], ["Si", 0.1667, 0.1667, 0.1632], ["Si", 0.3333, 0.5, 0.1632], ["Si", 0.5, 0.8333, 0.1632], ["Si", 0.5, 0.3333, 0.1632], ["Si", 0.6667, 0.6667, 0.1632], ["Si", 0.8333, 0.0, 0.1632], ["Si", 0.6667, 0.1667, 0.1632], ["Si", 0.8333, 0.5, 0.1632], ["Si", 0.0, 0.8333, 0.1632], ["Si", 0.0, 0.3333, 0.1632], ["C", 1.0, 0.5, 0.1767], ["C", 0.1667, 0.8333, 0.1767], ["C", 0.0, 0.0, 0.1767], ["C", 0.1667, 0.3333, 0.1767], ["C", 0.3333, 0.6667, 0.1767], ["C", 0.3333, 0.1667, 0.1767], ["C", 0.5, 0.5, 0.1767], ["C", 0.6667, 0.8333, 0.1767], ["C", 0.5, 1.0, 0.1767], ["C", 0.6667, 0.3333, 0.1767], ["C", 0.8333, 0.6667, 0.1767], ["C", 0.8333, 0.1667, 0.1767], ["Si", 1.0, 0.5, 0.2176], ["Si", 0.1667, 0.8333, 0.2176], ["Si", 0.0, 0.0, 0.2176], ["Si", 0.1667, 0.3333, 0.2176], ["Si", 0.3333, 0.6667, 0.2176], ["Si", 0.3333, 0.1667, 0.2176], ["Si", 0.5, 0.5, 0.2176], ["Si", 0.6667, 0.8333, 0.2176], ["Si", 0.5, 1.0, 0.2176], ["Si", 0.6667, 0.3333, 0.2176], ["Si", 0.8333, 0.6667, 0.2176], ["Si", 0.8333, 0.1667, 0.2176], ["C", 0.1667, 0.6667, 0.2313], ["C", 0.3333, 0.0, 0.2313], ["C", 0.1667, 0.1667, 0.2313], ["C", 0.3333, 0.5, 0.2313], ["C", 0.5, 0.8333, 0.2313], ["C", 0.5, 0.3333, 0.2313], ["C", 0.6667, 0.6667, 0.2313], ["C", 0.8333, 0.0, 0.2313], ["C", 0.6667, 0.1667, 0.2313], ["C", 0.8333, 0.5, 0.2313], ["C", 0.0, 0.8333, 0.2313], ["C", 0.0, 0.3333, 0.2313], ["H", 0.1667, 0.6667, 0.2544], ["H", 0.3333, 0.0, 0.2544], ["H", 0.1667, 0.1667, 0.2544], ["H", 0.3333, 0.5, 0.2544], ["H", 0.5, 0.8333, 0.2544], ["H", 0.5, 0.3333, 0.2544], ["H", 0.6667, 0.6667, 0.2544], ["H", 0.8333, 0.0, 0.2544], ["H", 0.6667, 0.1667, 0.2544], ["H", 0.8333, 0.5, 0.2544], ["H", 0.0, 0.8333, 0.2544], ["H", 0.0, 0.3333, 0.2544], ["O", 0.1623, 0.7366, 0.7666], ["O", 0.5506, 0.9609, 0.6845], ["Nd", 0.5922, 0.4696, 0.7951], ["Nd", 0.1665, 0.9728, 0.7325], ["O", 0.6981, 0.9212, 0.7385], ["O", 0.2953, 0.4979, 0.9094], ["Nd", 0.2631, 0.6209, 0.7914], ["O", 0.8636, 0.5313, 0.6827], ["O", 0.3577, 0.687, 0.6268], ["O", 0.67, 0.8339, 0.9646], ["O", 0.8075, 0.2947, 0.7204], ["O", 0.9944, 0.6155, 0.9035], ["O", 0.6678, 0.3343, 0.6277], ["O", 0.6299, 0.3053, 0.9654], ["Nd", 0.8183, 0.413, 0.9367], ["Nd", 0.5344, 0.6331, 0.9341], ["Nd", 0.2176, 0.6639, 0.9316], ["O", 0.0991, 0.4323, 0.7552], ["O", 0.3186, 0.6216, 0.8463], ["O", 0.1828, 0.7926, 0.8338], ["O", 0.5647, 0.4967, 0.8453], ["Nd", 0.9796, 0.7528, 0.7954], ["Nd", 0.7468, 0.742, 0.8585], ["O", 0.7392, 0.7213, 0.7884], ["Nd", 0.6197, 0.4808, 0.6628], ["O", 0.831, 0.1877, 0.9632], ["Nd", 0.4537, 0.862, 0.8573], ["O", 0.9921, 0.4911, 0.6285], ["O", 0.1639, 0.0187, 0.6829], ["Nd", 0.7044, 0.7073, 0.7295], ["La", 0.907, 0.1569, 0.7294], ["O", 0.5165, 0.998, 0.9642], ["O", 0.02, 0.5111, 0.9647], ["La", 0.0631, 0.5722, 0.8559], ["O", 0.2236, 0.2128, 0.8389], ["La", 0.4294, 0.8317, 0.7243], ["O", 0.7411, 0.7474, 0.6799], ["O", 0.9829, 0.9747, 0.6279], ["Nd", 0.7032, 0.0083, 0.9304], ["O", 0.4372, 0.3024, 0.8964], ["Nd", 0.334, 0.4256, 0.8635], ["O", 0.3245, 0.1619, 0.965], ["Nd", 0.1285, 0.2119, 0.7929], ["Nd", 0.3826, 0.0322, 0.7968], ["O", 0.4589, 0.8708, 0.8014], ["O", 0.6757, 0.2075, 0.9047], ["Nd", 0.5949, 0.2828, 0.7304], ["O", 0.7578, 0.8072, 0.9069], ["O", 0.3642, 0.6655, 0.966], ["Nd", 0.1878, 0.567, 0.662], ["O", 0.8492, 0.1594, 0.6286], ["O", 0.8151, 0.638, 0.9624], ["Nd", 0.9783, 0.7773, 0.6641], ["Nd", 0.9927, 0.5652, 0.7283], ["O", 0.4281, 0.0694, 0.852], ["O", 0.7916, 0.4864, 0.764], ["O", 0.8617, 0.5218, 0.8298], ["O", 0.4762, 0.4664, 0.9658], ["O", 0.6022, 0.255, 0.8066], ["O", 0.1509, 0.0007, 0.7862], ["Nd", 0.3061, 0.4319, 0.7293], ["O", 0.8177, 0.6552, 0.627], ["O", 0.1759, 0.8324, 0.9617], ["Nd", 0.5861, 0.8144, 0.6545], ["O", 0.564, 0.2466, 0.6823], ["O", 0.1592, 0.3474, 0.9668], ["O", 0.1824, 0.3688, 0.6265], ["O", 0.3648, 0.3594, 0.7763], ["O", 0.9569, 0.8696, 0.8382], ["O", 0.0049, 0.0185, 0.9625], ["O", 0.5192, 0.9942, 0.6266], ["O", 0.06, 0.3295, 0.6865], ["Nd", 0.8562, 0.3448, 0.7944], ["O", 0.5404, 0.462, 0.7167], ["Nd", 0.114, 0.1767, 0.6557], ["O", 0.447, 0.8632, 0.9091], ["Nd", 0.9714, 0.8306, 0.9327], ["O", 0.1278, 0.1714, 0.7382], ["O", 0.5051, 0.5273, 0.6271], ["O", 0.0675, 0.4097, 0.8199], ["Nd", 0.4248, 0.0872, 0.9294], ["Nd", 0.8041, 0.2938, 0.6635], ["O", 0.3262, 0.1731, 0.6292], ["Nd", 0.3816, 0.0264, 0.6612], ["O", 0.1941, 0.7534, 0.6974], ["Nd", 0.1794, 0.9997, 0.859], ["O", 0.6721, 0.8924, 0.8436], ["O", 0.4345, 0.6519, 0.7553], ["O", 0.403, 0.6398, 0.6901], ["O", 0.9445, 0.7706, 0.7331], ["Nd", 0.2185, 0.2501, 0.9335], ["O", 0.4163, 0.0461, 0.745], ["Nd", 0.6853, 0.9056, 0.791], ["Nd", 0.6001, 0.2977, 0.8631], ["O", 0.1762, 0.0129, 0.9088], ["O", 0.172, 0.8322, 0.6294], ["O", 0.877, 0.139, 0.7813]]}, "structure_after_r2scan": {"lattice_angstrom": [[9.228, 5.328, 0.0], [-9.228, 5.328, 0.0], [0.0, 0.0, 46.275]], "sites_fractional": [["Si", 0.9959, 0.4964, 0.5935], ["Si", 0.1679, 0.8334, 0.595], ["Si", 0.9963, 0.9915, 0.5932], ["Si", 0.1687, 0.3406, 0.5925], ["Si", 0.3318, 0.6656, 0.5926], ["Si", 0.3318, 0.1694, 0.5945], ["Si", 0.4979, 0.5042, 0.5931], ["Si", 0.6681, 0.8327, 0.583], ["Si", 0.5045, 0.0023, 0.5932], ["Si", 0.6663, 0.3345, 0.5922], ["Si", 0.834, 0.6635, 0.5931], ["Si", 0.8362, 0.1665, 0.5933], ["C", 0.1653, 0.6661, 0.5801], ["C", 0.3349, 0.0016, 0.5805], ["C", 0.1632, 0.166, 0.5804], ["C", 0.3343, 0.5028, 0.5781], ["C", 0.4995, 0.833, 0.5786], ["C", 0.4983, 0.3354, 0.5798], ["C", 0.6682, 0.6657, 0.5782], ["C", 0.835, 0.0001, 0.5783], ["C", 0.669, 0.1675, 0.5792], ["C", 0.8328, 0.4992, 0.5785], ["C", 0.0009, 0.8303, 0.5793], ["C", 0.9996, 0.3331, 0.5787], ["Si", 0.1656, 0.666, 0.5387], ["Si", 0.3335, 0.0008, 0.539], ["Si", 0.1662, 0.1663, 0.5388], ["Si", 0.3329, 0.4999, 0.5378], ["Si", 0.4991, 0.8331, 0.5369], ["Si", 0.4989, 0.3332, 0.5386], ["Si", 0.667, 0.6656, 0.5369], ["Si", 0.8346, 0.0009, 0.5369], ["Si", 0.6672, 0.1675, 0.5383], ["Si", 0.8339, 0.5, 0.5381], ["Si", 0.001, 0.8325, 0.5385], ["Si", 0.9996, 0.3336, 0.5382], ["C", 0.1667, 0.5, 0.5243], ["C", 0.3333, 0.8333, 0.5243], ["C", 0.1667, 1.0, 0.5243], ["C", 0.3333, 0.3333, 0.5243], ["C", 0.5, 0.6667, 0.5243], ["C", 0.5, 0.1667, 0.5243], ["C", 0.6667, 0.5, 0.5243], ["C", 0.8333, 0.8333, 0.5243], ["C", 0.6667, 1.0, 0.5243], ["C", 0.8333, 0.3333, 0.5243], ["C", 0.0, 0.6667, 0.5243], ["C", 0.0, 0.1667, 0.5243], ["Si", 0.1667, 0.5, 0.4834], ["Si", 0.3333, 0.8333, 0.4834], ["Si", 0.1667, 1.0, 0.4834], ["Si", 0.3333, 0.3333, 0.4834], ["Si", 0.5, 0.6667, 0.4834], ["Si", 0.5, 0.1667, 0.4834], ["Si", 0.6667, 0.5, 0.4834], ["Si", 0.8333, 0.8333, 0.4834], ["Si", 0.6667, 1.0, 0.4834], ["Si", 0.8333, 0.3333, 0.4834], ["Si", 0.0, 0.6667, 0.4834], ["Si", 0.0, 0.1667, 0.4834], ["C", 0.1667, 0.6667, 0.4698], ["C", 0.3333, 0.0, 0.4698], ["C", 0.1667, 0.1667, 0.4698], ["C", 0.3333, 0.5, 0.4698], ["C", 0.5, 0.8333, 0.4698], ["C", 0.5, 0.3333, 0.4698], ["C", 0.6667, 0.6667, 0.4698], ["C", 0.8333, 0.0, 0.4698], ["C", 0.6667, 0.1667, 0.4698], ["C", 0.8333, 0.5, 0.4698], ["C", 0.0, 0.8333, 0.4698], ["C", 0.0, 0.3333, 0.4698], ["Si", 0.1667, 0.6667, 0.429], ["Si", 0.3333, 0.0, 0.429], ["Si", 0.1667, 0.1667, 0.429], ["Si", 0.3333, 0.5, 0.429], ["Si", 0.5, 0.8333, 0.429], ["Si", 0.5, 0.3333, 0.429], ["Si", 0.6667, 0.6667, 0.429], ["Si", 0.8333, 0.0, 0.429], ["Si", 0.6667, 0.1667, 0.429], ["Si", 0.8333, 0.5, 0.429], ["Si", 0.0, 0.8333, 0.429], ["Si", 0.0, 0.3333, 0.429], ["C", 1.0, 0.5, 0.4155], ["C", 0.1667, 0.8333, 0.4155], ["C", 0.0, 0.0, 0.4155], ["C", 0.1667, 0.3333, 0.4155], ["C", 0.3333, 0.6667, 0.4155], ["C", 0.3333, 0.1667, 0.4155], ["C", 0.5, 0.5, 0.4155], ["C", 0.6667, 0.8333, 0.4155], ["C", 0.5, 1.0, 0.4155], ["C", 0.6667, 0.3333, 0.4155], ["C", 0.8333, 0.6667, 0.4155], ["C", 0.8333, 0.1667, 0.4155], ["Si", 1.0, 0.5, 0.3746], ["Si", 0.1667, 0.8333, 0.3746], ["Si", 0.0, 0.0, 0.3746], ["Si", 0.1667, 0.3333, 0.3746], ["Si", 0.3333, 0.6667, 0.3746], ["Si", 0.3333, 0.1667, 0.3746], ["Si", 0.5, 0.5, 0.3746], ["Si", 0.6667, 0.8333, 0.3746], ["Si", 0.5, 1.0, 0.3746], ["Si", 0.6667, 0.3333, 0.3746], ["Si", 0.8333, 0.6667, 0.3746], ["Si", 0.8333, 0.1667, 0.3746], ["C", 0.1667, 0.6667, 0.3609], ["C", 0.3333, 0.0, 0.3609], ["C", 0.1667, 0.1667, 0.3609], ["C", 0.3333, 0.5, 0.3609], ["C", 0.5, 0.8333, 0.3609], ["C", 0.5, 0.3333, 0.3609], ["C", 0.6667, 0.6667, 0.3609], ["C", 0.8333, 0.0, 0.3609], ["C", 0.6667, 0.1667, 0.3609], ["C", 0.8333, 0.5, 0.3609], ["C", 0.0, 0.8333, 0.3609], ["C", 0.0, 0.3333, 0.3609], ["H", 0.1667, 0.6667, 0.3378], ["H", 0.3333, 0.0, 0.3378], ["H", 0.1667, 0.1667, 0.3378], ["H", 0.3333, 0.5, 0.3378], ["H", 0.5, 0.8333, 0.3378], ["H", 0.5, 0.3333, 0.3378], ["H", 0.6667, 0.6667, 0.3378], ["H", 0.8333, 0.0, 0.3378], ["H", 0.6667, 0.1667, 0.3378], ["H", 0.8333, 0.5, 0.3378], ["H", 0.0, 0.8333, 0.3378], ["H", 0.0, 0.3333, 0.3378], ["Si", 0.0066, 0.5013, 0.9999], ["Si", 0.1677, 0.8318, 0.9975], ["Si", 0.0005, 0.0021, 0.9977], ["Si", 0.1633, 0.3335, 0.0008], ["Si", 0.3405, 0.6651, 0.0007], ["Si", 0.3312, 0.1636, 0.0004], ["Si", 0.492, 0.4884, 0.0004], ["Si", 0.6676, 0.8336, 0.0001], ["Si", 0.5025, 0.9982, 0.9994], ["Si", 0.6571, 0.3251, 0.9999], ["Si", 0.8289, 0.6587, 0.9975], ["Si", 0.8332, 0.1713, 0.9985], ["C", 0.1715, 0.6686, 0.0128], ["C", 0.3331, 0.9969, 0.0123], ["C", 0.1653, 0.1652, 0.0132], ["C", 0.332, 0.497, 0.0145], ["C", 0.5026, 0.8337, 0.014], ["C", 0.4965, 0.3283, 0.0147], ["C", 0.6639, 0.662, 0.0119], ["C", 0.8347, 0.0024, 0.012], ["C", 0.6657, 0.1645, 0.0135], ["C", 0.8321, 0.4954, 0.0119], ["C", 0.9981, 0.8306, 0.0108], ["C", 0.9979, 0.3328, 0.014], ["Si", 0.1678, 0.6674, 0.054], ["Si", 0.3332, 0.999, 0.0538], ["Si", 0.1661, 0.1661, 0.0541], ["Si", 0.3331, 0.4994, 0.0547], ["Si", 0.5005, 0.8337, 0.0545], ["Si", 0.4992, 0.3323, 0.0548], ["Si", 0.6662, 0.6656, 0.0537], ["Si", 0.8339, 0.001, 0.0536], ["Si", 0.6667, 0.1662, 0.0542], ["Si", 0.833, 0.499, 0.0536], ["Si", 0.9996, 0.8328, 0.0531], ["Si", 0.9989, 0.3329, 0.0544], ["C", 0.1667, 0.5, 0.0679], ["C", 0.3333, 0.8333, 0.0679], ["C", 0.1667, 1.0, 0.0679], ["C", 0.3333, 0.3333, 0.0679], ["C", 0.5, 0.6667, 0.0679], ["C", 0.5, 0.1667, 0.0679], ["C", 0.6667, 0.5, 0.0679], ["C", 0.8333, 0.8333, 0.0679], ["C", 0.6667, 1.0, 0.0679], ["C", 0.8333, 0.3333, 0.0679], ["C", 0.0, 0.6667, 0.0679], ["C", 0.0, 0.1667, 0.0679], ["Si", 0.1667, 0.5, 0.1088], ["Si", 0.3333, 0.8333, 0.1088], ["Si", 0.1667, 1.0, 0.1088], ["Si", 0.3333, 0.3333, 0.1088], ["Si", 0.5, 0.6667, 0.1088], ["Si", 0.5, 0.1667, 0.1088], ["Si", 0.6667, 0.5, 0.1088], ["Si", 0.8333, 0.8333, 0.1088], ["Si", 0.6667, 1.0, 0.1088], ["Si", 0.8333, 0.3333, 0.1088], ["Si", 0.0, 0.6667, 0.1088], ["Si", 0.0, 0.1667, 0.1088], ["C", 0.1667, 0.6667, 0.1225], ["C", 0.3333, 0.0, 0.1225], ["C", 0.1667, 0.1667, 0.1225], ["C", 0.3333, 0.5, 0.1225], ["C", 0.5, 0.8333, 0.1225], ["C", 0.5, 0.3333, 0.1225], ["C", 0.6667, 0.6667, 0.1225], ["C", 0.8333, 0.0, 0.1225], ["C", 0.6667, 0.1667, 0.1225], ["C", 0.8333, 0.5, 0.1225], ["C", 0.0, 0.8333, 0.1225], ["C", 0.0, 0.3333, 0.1225], ["Si", 0.1667, 0.6667, 0.1632], ["Si", 0.3333, 0.0, 0.1632], ["Si", 0.1667, 0.1667, 0.1632], ["Si", 0.3333, 0.5, 0.1632], ["Si", 0.5, 0.8333, 0.1632], ["Si", 0.5, 0.3333, 0.1632], ["Si", 0.6667, 0.6667, 0.1632], ["Si", 0.8333, 0.0, 0.1632], ["Si", 0.6667, 0.1667, 0.1632], ["Si", 0.8333, 0.5, 0.1632], ["Si", 0.0, 0.8333, 0.1632], ["Si", 0.0, 0.3333, 0.1632], ["C", 1.0, 0.5, 0.1767], ["C", 0.1667, 0.8333, 0.1767], ["C", 0.0, 0.0, 0.1767], ["C", 0.1667, 0.3333, 0.1767], ["C", 0.3333, 0.6667, 0.1767], ["C", 0.3333, 0.1667, 0.1767], ["C", 0.5, 0.5, 0.1767], ["C", 0.6667, 0.8333, 0.1767], ["C", 0.5, 1.0, 0.1767], ["C", 0.6667, 0.3333, 0.1767], ["C", 0.8333, 0.6667, 0.1767], ["C", 0.8333, 0.1667, 0.1767], ["Si", 1.0, 0.5, 0.2176], ["Si", 0.1667, 0.8333, 0.2176], ["Si", 0.0, 0.0, 0.2176], ["Si", 0.1667, 0.3333, 0.2176], ["Si", 0.3333, 0.6667, 0.2176], ["Si", 0.3333, 0.1667, 0.2176], ["Si", 0.5, 0.5, 0.2176], ["Si", 0.6667, 0.8333, 0.2176], ["Si", 0.5, 1.0, 0.2176], ["Si", 0.6667, 0.3333, 0.2176], ["Si", 0.8333, 0.6667, 0.2176], ["Si", 0.8333, 0.1667, 0.2176], ["C", 0.1667, 0.6667, 0.2313], ["C", 0.3333, 0.0, 0.2313], ["C", 0.1667, 0.1667, 0.2313], ["C", 0.3333, 0.5, 0.2313], ["C", 0.5, 0.8333, 0.2313], ["C", 0.5, 0.3333, 0.2313], ["C", 0.6667, 0.6667, 0.2313], ["C", 0.8333, 0.0, 0.2313], ["C", 0.6667, 0.1667, 0.2313], ["C", 0.8333, 0.5, 0.2313], ["C", 0.0, 0.8333, 0.2313], ["C", 0.0, 0.3333, 0.2313], ["H", 0.1667, 0.6667, 0.2544], ["H", 0.3333, 0.0, 0.2544], ["H", 0.1667, 0.1667, 0.2544], ["H", 0.3333, 0.5, 0.2544], ["H", 0.5, 0.8333, 0.2544], ["H", 0.5, 0.3333, 0.2544], ["H", 0.6667, 0.6667, 0.2544], ["H", 0.8333, 0.0, 0.2544], ["H", 0.6667, 0.1667, 0.2544], ["H", 0.8333, 0.5, 0.2544], ["H", 0.0, 0.8333, 0.2544], ["H", 0.0, 0.3333, 0.2544], ["O", 0.1672, 0.7761, 0.7646], ["O", 0.5246, 0.9446, 0.6866], ["Nd", 0.5944, 0.4941, 0.7942], ["Nd", 0.152, 0.9923, 0.7341], ["O", 0.7488, 0.945, 0.7391], ["O", 0.3127, 0.5056, 0.9097], ["Nd", 0.2705, 0.6401, 0.7925], ["O", 0.8596, 0.5241, 0.6827], ["O", 0.3426, 0.6777, 0.6279], ["O", 0.6688, 0.8383, 0.9643], ["O", 0.8126, 0.3193, 0.7361], ["O", 0.0021, 0.611, 0.9055], ["O", 0.6667, 0.3364, 0.6273], ["O", 0.6325, 0.3091, 0.9648], ["Nd", 0.8261, 0.4145, 0.9377], ["Nd", 0.5361, 0.6362, 0.9356], ["Nd", 0.2205, 0.6745, 0.9323], ["O", 0.1316, 0.49, 0.75], ["O", 0.3312, 0.6355, 0.8455], ["O", 0.1917, 0.7972, 0.8292], ["O", 0.5676, 0.5043, 0.8452], ["Nd", 0.9859, 0.7697, 0.7988], ["Nd", 0.7372, 0.7561, 0.8562], ["O", 0.7503, 0.7459, 0.801], ["Nd", 0.631, 0.4845, 0.661], ["O", 0.8278, 0.1863, 0.9625], ["Nd", 0.4532, 0.878, 0.8542], ["O", 0.9862, 0.4843, 0.6287], ["O", 0.165, 0.027, 0.6842], ["Nd", 0.706, 0.723, 0.7254], ["La", 0.9192, 0.181, 0.731], ["O", 0.5124, 0.9977, 0.9636], ["O", 0.0258, 0.5124, 0.9645], ["La", 0.0463, 0.5856, 0.8548], ["O", 0.1747, 0.2207, 0.8464], ["La", 0.3854, 0.8173, 0.7241], ["O", 0.7182, 0.7331, 0.6771], ["O", 0.9777, 0.9709, 0.6283], ["Nd", 0.6893, 0.0056, 0.9316], ["O", 0.4396, 0.3082, 0.8959], ["Nd", 0.3427, 0.4414, 0.8635], ["O", 0.3276, 0.16, 0.9648], ["Nd", 0.1201, 0.2351, 0.7979], ["Nd", 0.3726, 0.0343, 0.7936], ["O", 0.4635, 0.8878, 0.7998], ["O", 0.6745, 0.2199, 0.9043], ["Nd", 0.5853, 0.2775, 0.7303], ["O", 0.7472, 0.8029, 0.9066], ["O", 0.3658, 0.6666, 0.9656], ["Nd", 0.1703, 0.5487, 0.6624], ["O", 0.8455, 0.1555, 0.6282], ["O", 0.8208, 0.6423, 0.9614], ["Nd", 0.9811, 0.778, 0.6658], ["Nd", 0.9847, 0.5838, 0.7296], ["O", 0.4275, 0.0897, 0.8463], ["O", 0.825, 0.5515, 0.7688], ["O", 0.8282, 0.4858, 0.8326], ["O", 0.4712, 0.46, 0.9653], ["O", 0.5836, 0.2661, 0.7912], ["O", 0.1406, 0.0195, 0.7921], ["Nd", 0.3218, 0.4553, 0.7351], ["O", 0.8217, 0.653, 0.6279], ["O", 0.1694, 0.828, 0.9613], ["Nd", 0.5509, 0.7931, 0.6566], ["O", 0.5659, 0.2489, 0.6818], ["O", 0.1544, 0.3394, 0.9662], ["O", 0.1805, 0.3649, 0.6274], ["O", 0.3491, 0.4197, 0.7866], ["O", 0.9669, 0.8222, 0.85], ["O", 0.0054, 0.0098, 0.9619], ["O", 0.515, 0.9905, 0.628], ["O", 0.0197, 0.305, 0.6832], ["Nd", 0.8428, 0.3583, 0.7911], ["O", 0.5457, 0.4673, 0.7271], ["Nd", 0.103, 0.1692, 0.6548], ["O", 0.4372, 0.8827, 0.9069], ["Nd", 0.9732, 0.8327, 0.931], ["O", 0.1449, 0.2041, 0.7429], ["O", 0.5075, 0.533, 0.6276], ["O", 0.0663, 0.4429, 0.8147], ["Nd", 0.4328, 0.0982, 0.9285], ["Nd", 0.7985, 0.2904, 0.6606], ["O", 0.3229, 0.1721, 0.6299], ["Nd", 0.3739, 0.0279, 0.6614], ["O", 0.176, 0.739, 0.6933], ["Nd", 0.1853, 0.0211, 0.8591], ["O", 0.6753, 0.9186, 0.8423], ["O", 0.4689, 0.6907, 0.7564], ["O", 0.3869, 0.6256, 0.6916], ["O", 0.9438, 0.7876, 0.7225], ["Nd", 0.24, 0.2619, 0.9341], ["O", 0.3926, 0.0519, 0.7412], ["Nd", 0.6844, 0.9154, 0.789], ["Nd", 0.6027, 0.31, 0.8635], ["O", 0.1859, 0.0214, 0.9081], ["O", 0.1693, 0.8363, 0.6305], ["O", 0.8776, 0.156, 0.784]]}, "definitions": "The barrier for holes is the channel's valence edge less the insulator's, and that for electrons is the insulator's conduction edge less the channel's. By our own rule, the glass's valence edge passes over one filled level for every 20 anions, which in oxides usually puts it 0.2 to 0.7 eV under the highest, and with nitrogen can put it further. Its conduction edge passes over up to as many empty levels that are spread over fewer than ten atoms.", "notes_on_the_results": {"caveats": ["Half or more of this design's stacks partly crystallised, so its mean barriers aren't those of a wholly amorphous insulator."]}, "run_times": ["r²SCAN and HSE06 on the channel's crystal in our DFT code (8 atoms): 8 s on 16 vCPUs (Intel Xeon).", "melt, quench and vibrations of the glass with PET-MAD, 6 runs (95 atoms): 1,257 to 1,837 s each on 4 vCPUs (AMD EPYC).", "r²SCAN relaxation of the glass in our DFT code, 6 runs (95 atoms): 198 to 1,116 s each on 16 vCPUs (Intel Xeon).", "levels of the glass in our DFT code, once with HSE06 and twice with dielectric-dependent PBE0, 6 runs (95 atoms): 333 to 996 s each on 16 vCPUs (AMD EPYC, Intel Xeon).", "melt and quench of the insulator on the channel with PET-MAD, 10 runs (265 atoms): 1,030 to 1,501 s each on 16 vCPUs (AMD EPYC).", "r²SCAN relaxation of the stack in our DFT code, 10 runs (361 atoms): 321 to 881 s each on 16 vCPUs (Intel Xeon)."]}